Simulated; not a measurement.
{"formula": "Sc4C3", "space_group": "I-43d", "property": "large polarons", "method": {"name": "r²SCAN, by Fröhlich's model and Feynman's solution of it, from the band masses, the Born charges and the vibrations at Γ", "program": "dft", "known_error": "In our tests on six simple semiconductors and halides, the electrons' coupling lay within 20% of the value that follows from measurements in five (listed by Devreese, arXiv:cond-mat/0004497) and was half of it in CuCl (whose measured phonon we took from memory), and holes, edges of d or f bands and compounds of Pb, Bi or Po weren't tested."}, "notes": ["Masses are in electron masses, at the polar phonons' energy from each band edge, and α is the Fröhlich coupling. The model leaves out short-range forces, which can trap a carrier whatever its α.", "The remaining notes are on the crystal's structure and ground state.", "In an intermetallic compound, boride, carbide or silicide of a transition metal, the gap in r²SCAN can be too wide as well as too narrow."], "caution": "Some of these results are doubtful; see the notes after them.", "values": {"electron_frohlich_coupling": 0.402, "electron_polaron_binding_meV": 23, "electron_polaron_mass_m_e": 0.38, "hole_frohlich_coupling": 0.307, "hole_polaron_binding_meV": 18, "hole_polaron_mass_m_e": 0.22, "mean_longitudinal_polar_phonon_meV": 58}, "structure": {"cell": {"a": 7.203}, "sites": [["Sc", "16c", 0.0491, 0.0491, 0.0491], ["C", "12a", 0.375, 0, 0.25]], "relaxed_in": "r²SCAN", "starting_structure": "a calculated one from the Materials Project"}, "ground_state": {"method": "r²SCAN", "program": "dft", "energy_above_hull_meV_per_atom": 0, "magnetic_order": "none"}, "notes_on_the_results": {"notes": ["ε∞ is 16.21 and ε₀ is 52.0, and 1/ε∞ − 1/ε₀, as a mean over directions, is 0.0424. The longitudinal polar modes that screen most lie between 26 and 82 meV. One mean stands for them only roughly.", "Electrons, at Γ: the conductivity mass is 0.36, and α uses ⟨√m⟩² = 0.37, over 2 bands. Summed over the polar modes, α is 0.40, and with a mean phonon of 58 meV the length √(ħ/2mω) is 13.4 Å. The polaron is bound by 23.5 meV, and its mass is 0.38. By direction and band, the masses run from about 0.11 to 3.0 or more, so one mass stands for them only roughly.", "Holes, at Γ: the conductivity mass is 0.21, and α uses ⟨√m⟩² = 0.21, over 3 bands. Summed over the polar modes, α is 0.31, and with a mean phonon of 58 meV the length √(ħ/2mω) is 17.5 Å. The polaron is bound by 17.9 meV, and its mass is 0.22. By direction and band, the masses run from about 0.092 to 0.38 or more, so one mass stands for them only roughly.", "Each band within 0.12 eV of an edge is calculated out to 0.4 Å⁻¹ from it, and interpolated smoothly between the calculated directions. The conductivity mass is from the carriers' mean squared speed in those bands, by Boltzmann's weights. Their kT is set to two fifths of the phonons' energy, so that a parabolic band's current would be carried at that energy.", "For the coupling and the range of masses, a band is taken as a parabola in each direction, which understates α and the polaron's mass where it flattens further out. Where it doesn't reach the phonons' energy, the parabola is fitted where it comes nearest to that, and is rough. In the coupling, a split-off band counts by its Boltzmann factor at 300 K, or is left out if it's over 0.04 eV away and flat in some direction. A polaron's mass is the conductivity mass times the factor that Feynman's whole solution gives for the ellipsoid that best fits its band.", "With so narrow a calculated gap, ε∞ and a light band's mass can be far off, and the polarons' values with them."]}, "run_times": {"this_property": ["r²SCAN DFPT Γ-point phonons, permittivity and Born charges with their ground state (14 atoms, 6×6×6 k-mesh, 8×8×8 k-mesh for the field's response in a reduced basis): 5.0 min on 16 vCPUs (Intel Xeon).", "r²SCAN single point with band energies, 2 runs (14 atoms, 5×5×5 k-mesh): 17 s (bands at 49 k-points) and 95 s (bands at 169 k-points) on 4 vCPUs.", "Together these used 87 vCPU-minutes."]}}